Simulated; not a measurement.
{"formula": "C10H10CuN6O6", "space_group": "P-1", "property": "effective masses", "method": {"name": "r²SCAN+rVV10 without spin–orbit coupling or phonons, as the bare bands' conductivity masses, averaged over each edge's carriers at 300 K", "program": "The DFT code and BoltzTraP2 26.3.1", "known_error": "We have no test on magnets or on bands as narrow as its electrons' and holes', whose masses depend strongly on the functional, and whose real carriers often hop as small polarons."}, "notes": ["A carrier's mass is the harmonic mean over directions.", "The distance to the next band is the least at one k-point, among the states within 0.1 eV of the edge.", "A density-of-states mass is that of one band with both spins which would hold as many carriers.", "The moments are held in their order, which a real crystal may have lost at 300 K. Another order, even of nearly the same energy, can halve or double a heavy mass.", "Values are capped at 50 mₑ. A heavier mass is only rough, and the interpolation's noise can make it far too light.", "Coordinates of k are in the reciprocal axes of the conventional cell.", "The remaining notes are on the crystal's structure and ground state.", "Without a U, the gap in r²SCAN+rVV10 of a compound with moments on an open d shell can be several times too narrow.", "r²SCAN+rVV10 can choose the wrong magnetic order, or give one to a crystal that really has none."], "caution": "Some of these results are doubtful; see the notes after them.", "structure": {"cell": {"a": 5.801, "b": 7.088, "c": 9.143, "alpha": 82.81, "beta": 82.81, "gamma": 68.45}, "sites": [["Cu", "1a", 0, 0, 0], ["C", "2i", 0.0056, 0.4301, 0.5678], ["C", "2i", 0.1259, 0.3032, 0.8078], ["C", "2i", 0.1132, 0.824, 0.3067], ["C", "2i", 0.1365, 0.4336, 0.6839], ["C", "2i", 0.2413, 0.9715, 0.304], ["O", "2i", 0.1574, 0.7496, 0.8936], ["O", "2i", 0.4584, 0.8267, 0.9566], ["O", "2i", 0.4597, 0.4386, 0.1657], ["N", "2i", -0.0038, 0.8256, 0.1873], ["N", "2i", 0.1169, 0.6982, 0.4273], ["N", "2i", 0.3942, 0.7094, 0.8944], ["H", "2i", 0.1039, 0.1215, 0.3256], ["H", "2i", 0.2171, 0.2998, 0.9053], ["H", "2i", 0.2391, 0.5341, 0.6796], ["H", "2i", 0.3396, 0.9876, 0.1963], ["H", "2i", 0.37, 0.9222, 0.3901]], "relaxed_in": "r²SCAN+rVV10", "starting_structure": "a measured one from the Crystallography Open Database"}, "values": {"electron_mass_mₑ": 36, "electron_masses_by_direction_mₑ": {"at 2° from [01−1]": 15, "at 13° from [011]": "over 50", "at 2° from the normal to the bc plane": "over 50"}, "electron_density_of_states_mass_mₑ": 12, "effective_density_of_conduction_states_at_300_K_per_cm3": 1e+21, "conduction_bottom_at": "near k = (0.13, 0.32, 0.34)", "distance_to_the_next_conduction_band_of_its_spin_eV": 0.4, "distance_to_the_conduction_bottom_of_the_other_spin_eV": 0.4, "hole_mass_mₑ": 48, "hole_masses_by_direction_mₑ": {"at 14° from [01−1]": 33, "at 12° from a": 46, "at 12° from [011]": "over 50"}, "hole_density_of_states_mass_mₑ": 12, "effective_density_of_valence_states_at_300_K_per_cm3": 1e+21, "valence_top_at": "zone-boundary point k = (0.5, 0, 0.5)", "distance_to_the_next_valence_band_of_its_spin_eV": 0.51, "distance_to_the_valence_top_of_the_other_spin_eV": 0.22}, "ground_state": {"method": "r²SCAN+rVV10", "program": "dft", "energy_above_hull_meV_per_atom": 442, "magnetic_order": "ferromagnetic", "kind_of_order_is_decided_in_this_method": false}, "notes_on_the_results": {"notes": ["Electrons, whose edge lies at a point near k = (0.13, 0.32, 0.34): 14.8 mₑ at 2° from [01−1], 83 at 13° from [011] and 210 at 2° from the normal to the bc plane, with a harmonic mean of 35.5. Their density-of-states mass, that of one band with both spins which would hold as many carriers as all their valleys do, is 12.0 mₑ. At the edge's own wavevector, the next band of its spin lies 0.51 eV higher. Among the states within 0.1 eV of the edge, that vertical distance falls to about 0.40 eV. The other spin's edge lies about 0.40 eV higher.", "Holes, whose edge lies at the zone-boundary point k = (0.5, 0, 0.5): 32.9 mₑ at 14° from [01−1], 45.7 at 12° from a and 100 at 12° from [011], with a harmonic mean of 48.2. Their density-of-states mass, that of one band with both spins which would hold as many carriers as all their valleys do, is 11.7 mₑ. At the edge's own wavevector, the next band of its spin lies 0.68 eV lower. Among the states within 0.1 eV of the edge, that vertical distance falls to about 0.51 eV. The other spin's edge lies about 0.22 eV lower.", "HSE06 puts the conduction bottom at zone-boundary point k = (0.5, 0, 0), so the electrons' masses may differ from these.", "HSE06 puts the valence top at zone-boundary point k = (0.5, 0, 0), so the holes' masses may differ from these.", "The gap of these bands, 1.71 eV, is well under HSE06's, 3.69, but HSE06 can overstate the gaps of such compounds, so either may be the nearer.", "The remaining notes are on the crystal's structure and ground state.", "Its volume ends 11% smaller than in the measured structure from which it began. The calculation leaves out thermal and zero-point expansion.", "The magnetic order is undecided, since the lowest states are too close to rank with confidence."]}, "run_times": {"this_property": ["r²SCAN+rVV10 single point with band energies, 5 runs (33 atoms, 144 k-points, spin-polarised): from 29 s (bands at 2 k-points) to 74 s (bands at 320 k-points) on 16 vCPUs (AMD EPYC), summing to 4.6 min.", "BoltzTraP2, band interpolation and Boltzmann transport (33 atoms, 5 bands, 86 irreducible k-points): 4 s on 4 vCPUs (AMD EPYC).", "Together these used 74 vCPU-minutes."]}}